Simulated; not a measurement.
{"formula": "NaMnP2O7", "space_group": "P2_1", "property": "relaxed structure and formation energy", "method": {"name": "r²SCAN+U (U = 1.7 eV on Mn)", "program": "dft", "known_error": "On oxides and halides with a U in our tests, it missed measured formation enthalpies by 0.03 eV per atom and volumes by 1% on average. Its competing phases and elements may have used any of our builds. Put on one zero, their energies agreed within 0.13 meV per atom in nine of ten, but about one magnetic run in fifty ended in another state."}, "notes": ["The hull is built from a list of measured and predicted phases of these elements, in the same method. Most of those were relaxed by a learned potential and then loosely by DFT, which in a few left the potential's cell as it was.", "The energies of the metals with a U, and of O₂, F₂ and Cl₂, each have a shift that is fitted to measured formation enthalpies.", "A label such as P1 counts that element's sites, in the structure's order.", "The formation energy is relative to bcc Na, Mn's fitted energy, black P (measured enthalpies usually start from red P or else from white P, which lies higher) and O₂'s fitted energy.", "In our tests on oxides, the gap in r²SCAN with a U missed measured ones by 0.5 eV on average, and was about as often too wide as too narrow.", "r²SCAN+U can choose the wrong magnetic order, or give one to a crystal that really has none."], "caution": "Some of these results are doubtful; see the notes after them.", "structure": {"cell": {"a": 4.744, "b": 8.209, "c": 7.227, "beta": 109.67}, "sites": [["Na", "2a", 0.01, 0, 0.2465], ["Mn", "2a", 0.0101, 0.4201, 0.2293], ["P", "2a", 0.4036, 0.2275, 0.0149], ["P", "2a", 0.403, 0.1456, 0.6181], ["O", "2a", 0.2228, 0.3695, 0.0519], ["O", "2a", 0.215, 0.9912, 0.6076], ["O", "2a", 0.2647, 0.6062, 0.3255], ["O", "2a", 0.2633, 0.7377, 0.8661], ["O", "2a", 0.2802, 0.0612, 0.0271], ["O", "2a", 0.2882, 0.2411, 0.4313], ["O", "2a", 0.3652, 0.2632, 0.7866]], "relaxed_in": "r²SCAN+U (U = 1.7 eV on Mn)", "before_relaxation": {"source": "a calculated one from the Open Quantum Materials Database", "space_group": "P2_1", "cell": {"a": 4.73, "b": 8.121, "c": 7.133, "beta": 108.83}, "sites": [["Na", "2a", 0.0056, 0, 0.2513], ["Mn", "2a", 0.006, 0.4245, 0.2308], ["P", "2a", 0.4046, 0.2315, 0.0144], ["P", "2a", 0.4105, 0.1502, 0.6116], ["O", "2a", 0.2265, 0.3787, 0.0503], ["O", "2a", 0.2279, 0.9908, 0.6026], ["O", "2a", 0.2547, 0.6149, 0.337], ["O", "2a", 0.2623, 0.7372, 0.865], ["O", "2a", 0.2756, 0.0637, 0.0267], ["O", "2a", 0.2898, 0.2466, 0.4231], ["O", "2a", 0.3709, 0.2693, 0.7831]]}}, "values": {"formation_energy_eV_per_atom": -2.429, "energy_above_hull_meV_per_atom": 0, "band_gap_eV": 1.63, "gap_is_direct": false, "least_direct_gap_eV": 1.64, "density_g_per_cm3": 3.16, "volume_Å3_per_atom": 12.05, "magnetic_order": "ferromagnetic", "kind_of_order_is_decided_in_this_method": true, "net_moment_μB_per_formula_unit": 4.0, "dimensions_of_bonding": 3, "is_polar": true, "nearest_neighbours_Å": {"P–O": 1.5, "Mn–O": 1.93, "Na–O": 2.33}, "neighbours": {"Na": "6 O at 2.33 to 2.59 Å", "Mn": "6 O at 1.93 to 2.23 Å [MnO₆ octahedron, uneven bonds, angles 83 to 97°]", "P1 and P2": "4 O at 1.50 to 1.62 Å", "O1, O2 and O4": "1 P at 1.52 to 1.54 Å, 1 Mn at 1.93 to 1.95 Å (P–O–Mn 131 to 137°) and 1 Na at 2.33 to 2.46 Å", "O3": "1 P at 1.52 Å and 1 Mn at 1.93 Å (P–O–Mn 137°)", "O5 and O6": "1 P at 1.50 Å, 1 Mn at 2.18 to 2.23 Å and 1 Na at 2.40 to 2.50 Å", "O7": "2 P at 1.61 and 1.62 Å (131° apart) and 1 Na at 2.59 Å"}, "shortest_distances_of_other_pairs_Å": {"Na–Mn": 3.45}, "lowest_mixture_of_other_formulas": [{"formula": "MnPO4", "space_group": "P2_1/c", "share_of_atoms": 0.545, "formation_energy_eV_per_atom": -2.34, "structure_is_by_analogy": true}, {"formula": "NaPO3", "space_group": "P-1", "share_of_atoms": 0.455, "formation_energy_eV_per_atom": -2.496, "structure_is_from": "the Materials Project"}], "energy_above_that_mixture_meV_per_atom": -19}, "measured": ["Measured on NaMnP2O7 (P-1): volume 12.18 Å³/atom (diffraction)."], "notes_on_the_results": {"notes": ["DFT reaches this structure both by itself and after a learned potential has taken the relaxation's first steps. No distortion of lower symmetry was looked for, except any that an order of spins or orbitals brings, so the crystal may be unstable against one.", "Through its 6 O, Na shares edges with 2 Mn and 2 P, and corners with 1 Mn and 3 P. Through its 6 O, Mn shares edges with 2 Na, and corners with 1 Na and 6 P. Through its 4 O, P1 shares an edge with 1 Na, and corners with 2 Na, 3 Mn and 1 P (P–O–P 131°). Through its 4 O, P2 shares an edge with 1 Na, and corners with 1 Na, 3 Mn and 1 P (P–O–P 131°).", "Another structure of this formula, one from the Materials Project in space group P-1, lies 20 meV per atom above the crystal.", "The relaxed crystal is itself among the listed phases, one from OQMD.", "Occupations of the d shells' natural orbitals, out of 1 for each spin, with U = 1.7 eV on Mn: Mn, majority 1.00 × 2, 0.99, 0.98, 0.41 and minority 0.22, 0.13, 0.08, 0.05 × 2.", "The electrons with a U may settle in several states, and this is the lowest that a search found in this cell.", "The band gap is indirect, from Γ to the zone-boundary point k = (0, 0, 0.5). Both edges of the gap belong to the majority spin. The least direct gap within one spin lies at Γ. Here k is in the reciprocal axes of the conventional cell."]}, "run_times": {"relaxation_and_ground_state": ["The learned potential PET-OMat, first guess at the structure, which DFT may not use (22 atoms): 9 s on 4 vCPUs (AMD EPYC).", "r²SCAN+U single point, 7 runs (22 atoms, spin-polarised): from 22 s (20 k-points, light settings) to 57 s (40 k-points) on 4 vCPUs (Intel Xeon), summing to 4.8 min.", "r²SCAN+U single point, 18 runs (spin-polarised): from 9 s (44 atoms, 20 k-points, light settings) to 53 s (44 atoms, 72 k-points) on 16 vCPUs, summing to 7.6 min.", "r²SCAN+U search for the lowest filling of the orbitals, 3 runs (22 atoms, 12 k-points, spin-polarised, light settings): 31 to 36 s each on 4 vCPUs (Intel Xeon), summing to 1.7 min.", "r²SCAN+U relaxation, 2 runs (22 atoms, spin-polarised): 18 s (40 k-points, 8 steps) and 21 s (24 k-points, 6 steps) on 16 vCPUs.", "r²SCAN+U single point with band energies, 2 runs (22 atoms, 144 k-points, spin-polarised): 23 s (bands at 20 k-points) and 60 s (bands at 105 k-points) on 16 vCPUs.", "Together these used 3.0 vCPU-hours."]}}